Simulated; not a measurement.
{"formula": "MnRu5", "space_group": "P-62m", "property": "altermagnetism and spin splitting", "method": {"name": "r²SCAN", "program": "dft", "known_error": "Its classing of a given order agreed with a second analysis for all 137 antiferromagnets in our tests, so it is as sure as the calculated order and structure."}, "notes": ["The remaining notes are on the crystal's structure and ground state.", "A non-collinear magnetic order, of which none was calculated, may be lower.", "r²SCAN can give a metal moments that are too large, or that the real one lacks, and can choose the wrong order."], "caution": "The crystal's structure or ground state is in some doubt; see the notes after the results.", "structure": {"cell": {"a": 4.657, "c": 4.282}, "sites": [["Mn", "1a", 0, 0, 0], ["Ru", "2c", "1/3", "2/3", 0], ["Ru", "3g", 0.3329, 0, 0.5]], "relaxed_in": "r²SCAN", "starting_structure": "a calculated one from the Alexandria database"}, "values": {"is_altermagnet": false, "largest_spin_moment_within_a_sphere_μB": 3.09}, "ground_state": {"method": "r²SCAN", "program": "dft", "energy_above_hull_meV_per_atom": 46, "magnetic_order": "antiferromagnetic"}, "notes_on_the_results": {"notes": ["In the calculated order, spins are parallel out to 4.28 Å, and opposed in 2/3 of the Mn–Mn pairs at 4.66 Å and in 2/3 at 6.33 Å. The real crystal's pattern can be another.", "It isn't an altermagnet, since a translation takes one spin's atoms to the other's, which makes the two spins' bands the same at every k-point. None of the orders that were searched is one.", "The remaining notes are on the crystal's structure and ground state.", "In its magnetic order, a distortion shifts atoms by up to 0.01 Å, which is averaged out in the structure that is given."]}}